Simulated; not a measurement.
{"material": "amorphous SiO₂/largely crystalline HfO₂ with an oxide layer of 50% Li and 50% Ta", "family": "dipole layers between amorphous silica and largely crystalline hafnia", "design": {"dopant": "Li", "codopant": "Ta", "share": 50}, "added_cations_1e14_per_cm2": {"Li": 3.63, "Ta": 3.63}, "method": "Learned potentials made this structure. NEP89 quenched the two films, and PET-MAD relaxed them, and then, with every mass set to 25 u, melted the middle of the stack at 5000 K, held it at 3200 K for 4.5 ps, cooled it to 1400 K in 9 ps and then to 100 K, and relaxed it. r²SCAN at 500 eV (PAW, Γ point, dipole correction) then relaxed it for up to 12 steps, towards 0.12 eV/Å. Atoms tagged 0 stayed where the potentials put them, and those tagged 2 moved as one body. The undoped stacks' and crystalline oxides' values were calculated beforehand in the DFT code, with the same PAW files. A threshold shift is the vacuum step of a blank, which is the same stack with a layer of HfO₂, less this stack's.", "check_against_measurements": "This method missed its check: for six elements, differences between mean shifts were 0.32 V off, where 0.25 was allowed and predicting no change gives 0.44. That supports a large change's direction, and not its size. The other quantities are unchecked. No measured shift was compared for Li.", "limits": "There is no silicon channel, gate metal or fixed charge, and the layer was put at the interface by hand. The potentials have no explicit long-range electrostatics. PET-MAD's energies favour large dipoles more than r²SCAN's do, so it probably exaggerates differences between layers. The slab's free faces can set its gap. The melt's height is fixed by an assumed volume for each oxide, which the added thickness mostly repeats.", "note": "This is one small glass. Its step scatters from glass to glass by 0.6 to 1.2 V, depending on the layer, so only the mean of many is a prediction. A state's shares are as the DFT code divides it among the atoms, and another division would give other shares.", "zero_of_the_shifts": "The blank only adds HfO₂ to HfO₂, which should shift nothing, yet its vacuum step lies 0.26 ± 0.05 V from that of the stack with no layer, for an unknown cause. So the zero of these shifts is unsure by about that much, and those from the blank were mostly more negative than the measured ones.", "threshold_shift_of_all_cells_V": {"mean": -0.584, "standard_error": 0.069, "cells": 128, "mean_from_the_stack_with_no_layer": -0.319}, "r2SCAN": {"vacuum_step_hafnia_less_silica_eV": -0.559, "slab_gap_eV": 4.099, "highest_filled_state_shares": {"O": 0.93, "Si": 0.05, "Hf": 0.0, "Li": 0.02, "Ta": 0.0}, "lowest_empty_state_shares": {"O": 0.37, "Si": 0.01, "Hf": 0.08, "Li": 0.01, "Ta": 0.53}, "threshold_shift_V": -0.941, "largest_force_left_eV_per_angstrom": 0.109, "dopants": {"Li": {"effective_coordination_number": 3.01, "oxygen_bond_angstrom": 1.964, "share_of_its_oxygens_on_Si": 0.5, "share_of_its_oxygens_on_Hf": 0.58}, "Ta": {"effective_coordination_number": 4.32, "oxygen_bond_angstrom": 1.886, "share_of_its_oxygens_on_Si": 0.24, "share_of_its_oxygens_on_Hf": 0.71}}, "Si_O_Si_bridges": 42, "oxygens_on_one_Si": 12, "O_O_bonds": 0}, "structure_from_the_learned_potentials": {"cell_angstrom": [10.5, 10.5, 29.0], "elements": "O Si O O O O Si O O O Si O O O Si O O Si O Si O Si O O O Si O Si Si O Si Si O O O O Si O O O O O Si O O O O O Si Si Si Si O O O O O O O O Si O O Si Si Si O O Si O Si O O Hf O Hf Hf Hf Hf O Hf O Hf Hf O O Hf O Hf O Hf O Hf O O Hf O O O Hf O Hf O O O O O O O O O O Hf O O O O O O O O O O O Hf Hf Hf O Hf O O Hf O O O O Hf O Hf O Hf O O O Li O O O Ta Li Li O Li Ta O O Ta O Ta O O O O O", "tags": "01010000100110100100010101110100001000111101111011010101101111101001001111221122122112121211222211111221222112212122211112221221111212111222212111111111111111111111", "positions_angstrom": [[2.121, 7.28, 5.456], [6.872, 2.446, 10.739], [10.264, 1.556, 8.191], [7.327, 3.938, 15.977], [2.691, 8.242, 7.945], [8.355, 8.876, 7.01], [4.831, 10.38, 6.34], [0.05, 10.174, 6.23], [7.957, 2.144, 19.466], [6.27, 8.581, 8.578], [0.687, 0.964, 6.967], [6.016, 6.982, 13.837], [1.338, 2.251, 10.087], [10.127, 7.461, 5.827], [5.234, 7.085, 12.371], [0.096, 8.623, 8.243], [5.405, 4.219, 6.606], [6.843, 8.142, 10.039], [1.073, 3.748, 7.796], [0.381, 2.865, 8.95], [3.674, 9.359, 5.761], [10.008, 4.834, 10.946], [3.021, 3.514, 5.933], [9.386, 0.461, 11.315], [0.8, 4.905, 5.472], [8.155, 9.885, 14.134], [10.134, 6.343, 10.381], [8.836, 3.447, 16.272], [0.868, 6.426, 6.04], [3.69, 6.334, 15.819], [1.425, 3.586, 6.22], [3.498, 0.993, 8.562], [4.831, 1.484, 5.865], [4.603, 10.494, 7.932], [0.167, 2.267, 12.557], [6.742, 6.724, 6.849], [9.913, 8.779, 6.78], [4.023, 2.496, 8.164], [3.514, 0.748, 10.175], [2.837, 2.513, 12.136], [7.16, 1.388, 9.636], [8.182, 9.023, 10.273], [6.857, 8.356, 7.092], [1.841, 7.414, 10.083], [5.37, 5.696, 11.527], [9.75, 3.757, 9.731], [0.158, 8.781, 11.297], [1.055, 6.288, 7.658], [6.212, 5.389, 10.168], [0.698, 7.262, 11.236], [1.317, 7.613, 8.548], [9.197, 9.372, 11.481], [0.813, 2.128, 5.817], [3.755, 7.512, 12.748], [2.126, 0.716, 7.71], [4.049, 0.339, 12.697], [1.049, 4.404, 11.457], [6.137, 9.443, 6.096], [8.866, 0.816, 13.875], [5.787, 8.279, 11.297], [3.988, 1.522, 11.547], [6.935, 3.988, 10.213], [7.304, 6.593, 10.025], [5.452, 5.758, 7.219], [9.188, 1.595, 12.485], [3.242, 7.932, 6.428], [4.287, 6.706, 6.612], [5.357, 2.296, 11.386], [4.372, 2.923, 6.621], [5.309, 5.519, 8.826], [1.36, 2.832, 11.615], [8.63, 8.91, 12.921], [2.632, 10.104, 17.98], [10.262, 5.43, 13.947], [2.538, 3.44, 21.523], [4.289, 4.855, 22.009], [5.618, 3.012, 16.07], [9.503, 3.507, 19.405], [4.288, 10.102, 22.022], [6.043, 5.967, 21.729], [6.15, 8.492, 19.336], [9.537, 3.437, 21.527], [0.788, 4.852, 22.009], [2.658, 8.665, 19.433], [6.133, 10.018, 17.951], [2.538, 0.715, 21.726], [9.412, 8.66, 19.457], [4.287, 8.728, 23.494], [1.044, 0.8, 17.428], [7.784, 3.479, 23.482], [4.371, 0.737, 18.237], [7.798, 7.479, 19.319], [9.539, 2.186, 23.111], [2.538, 8.689, 21.539], [4.285, 3.483, 23.48], [0.789, 10.1, 22.022], [9.563, 4.22, 17.532], [7.836, 9.971, 19.885], [1.564, 4.84, 14.648], [4.031, 6.042, 18.067], [5.281, 4.42, 17.63], [7.79, 4.852, 22.012], [0.788, 6.287, 23.54], [1.105, 2.067, 15.854], [4.289, 1.044, 23.539], [6.035, 3.442, 21.525], [6.036, 8.69, 21.539], [0.568, 2.086, 19.004], [7.721, 4.59, 19.881], [0.789, 1.042, 23.541], [0.791, 3.481, 23.48], [8.444, 9.282, 15.594], [2.539, 7.434, 23.118], [6.118, 2.039, 17.804], [7.794, 6.286, 23.542], [9.538, 0.709, 21.731], [6.04, 0.715, 21.728], [0.785, 4.581, 19.882], [9.179, 4.936, 12.307], [3.81, 3.48, 15.289], [0.818, 9.458, 19.914], [9.54, 5.965, 21.725], [9.536, 8.686, 21.538], [4.288, 6.288, 23.538], [6.02, 3.485, 19.357], [7.787, 10.1, 22.024], [6.039, 2.19, 23.11], [0.874, 9.644, 16.036], [2.471, 3.3, 19.366], [5.622, 7.387, 17.21], [4.477, 7.384, 19.525], [2.539, 2.191, 23.108], [4.343, 9.909, 19.877], [2.537, 5.967, 21.724], [8.782, 1.862, 16.72], [4.555, 1.021, 16.129], [7.819, 0.726, 18.121], [7.789, 1.041, 23.544], [9.54, 7.433, 23.118], [0.789, 8.728, 23.494], [6.04, 7.436, 23.12], [4.125, 4.712, 19.813], [7.784, 8.727, 23.496], [2.771, 2.094, 17.7], [0.804, 5.894, 18.275], [10.039, 7.01, 15.143], [9.575, 10.067, 17.898], [6.55, 9.898, 14.057], [2.139, 3.627, 15.969], [8.622, 0.521, 9.289], [3.658, 9.077, 11.702], [2.298, 7.088, 18.334], [2.565, 6.398, 13.674], [10.028, 8.463, 16.319], [4.325, 2.182, 19.657], [4.276, 9.151, 15.162], [5.009, 0.406, 14.399], [5.907, 2.006, 14.269], [5.019, 7.501, 15.43], [2.331, 4.581, 17.649], [7.933, 2.455, 12.016], [10.155, 7.505, 17.931], [9.625, 3.858, 14.936], [0.949, 6.721, 12.707]]}, "structure_after_r2SCAN": {"cell_angstrom": [10.5, 10.5, 29.0], "elements": "O Si O O O O Si O O O Si O O O Si O O Si O Si O Si O O O Si O Si Si O Si Si O O O O Si O O O O O Si O O O O O Si Si Si Si O O O O O O O O Si O O Si Si Si O O Si O Si O O Hf O Hf Hf Hf Hf O Hf O Hf Hf O O Hf O Hf O Hf O Hf O O Hf O O O Hf O Hf O O O O O O O O O O Hf O O O O O O O O O O O Hf Hf Hf O Hf O O Hf O O O O Hf O Hf O Hf O O O Li O O O Ta Li Li O Li Ta O O Ta O Ta O O O O O", "tags": "01010000100110100100010101110100001000111101111011010101101111101001001111221122122112121211222211111221222112212122211112221221111212111222212111111111111111111111", "positions_angstrom": [[2.121, 7.28, 5.456], [6.823, 2.452, 10.733], [10.264, 1.556, 8.191], [7.229, 4.045, 15.865], [2.691, 8.242, 7.945], [8.355, 8.876, 7.01], [4.831, 10.38, 6.34], [0.05, 10.174, 6.23], [7.819, 2.291, 19.297], [6.27, 8.581, 8.578], [0.687, 0.964, 6.967], [6.143, 6.979, 13.807], [1.305, 2.265, 10.108], [10.127, 7.461, 5.827], [5.318, 7.069, 12.384], [0.096, 8.623, 8.243], [5.405, 4.219, 6.606], [6.859, 8.135, 10.025], [1.073, 3.748, 7.796], [0.381, 2.865, 8.95], [3.674, 9.359, 5.761], [9.976, 4.881, 10.881], [3.021, 3.514, 5.933], [9.354, 0.494, 11.28], [0.8, 4.905, 5.472], [8.028, 9.881, 14.038], [10.171, 6.379, 10.293], [8.746, 3.562, 16.124], [0.868, 6.426, 6.04], [3.61, 6.44, 15.656], [1.425, 3.586, 6.22], [3.498, 0.993, 8.562], [4.831, 1.484, 5.865], [4.603, 10.494, 7.932], [0.119, 2.272, 12.561], [6.742, 6.724, 6.849], [9.913, 8.779, 6.78], [4.023, 2.496, 8.164], [3.482, 0.78, 10.167], [2.79, 2.556, 12.136], [7.079, 1.36, 9.657], [8.193, 9.027, 10.225], [6.857, 8.356, 7.092], [1.87, 7.444, 10.08], [5.382, 5.691, 11.518], [9.737, 3.777, 9.69], [0.154, 8.817, 11.26], [1.055, 6.288, 7.658], [6.221, 5.387, 10.157], [0.696, 7.298, 11.198], [1.317, 7.613, 8.548], [9.19, 9.402, 11.437], [0.813, 2.128, 5.817], [3.866, 7.52, 12.88], [2.126, 0.716, 7.71], [3.978, 0.363, 12.646], [0.98, 4.426, 11.47], [6.137, 9.443, 6.096], [8.773, 0.805, 13.828], [5.799, 8.263, 11.279], [3.934, 1.571, 11.53], [6.92, 3.976, 10.168], [7.318, 6.584, 10.009], [5.452, 5.758, 7.219], [9.137, 1.612, 12.469], [3.242, 7.932, 6.428], [4.287, 6.706, 6.612], [5.304, 2.346, 11.382], [4.372, 2.923, 6.621], [5.309, 5.519, 8.826], [1.304, 2.857, 11.632], [8.578, 8.916, 12.849], [2.451, 10.293, 17.835], [10.175, 5.521, 13.859], [2.384, 3.594, 21.352], [4.134, 5.008, 21.837], [5.512, 3.14, 15.916], [9.369, 3.656, 19.23], [4.134, 10.255, 21.851], [5.888, 6.12, 21.557], [5.986, 8.64, 19.17], [9.383, 3.59, 21.356], [0.634, 5.006, 21.837], [2.496, 8.821, 19.255], [5.975, 10.164, 17.765], [2.384, 0.868, 21.555], [9.253, 8.79, 19.307], [4.133, 8.881, 23.323], [0.851, 0.942, 17.239], [7.63, 3.633, 23.31], [4.211, 0.889, 18.076], [7.63, 7.632, 19.178], [9.385, 2.339, 22.939], [2.383, 8.842, 21.367], [4.13, 3.636, 23.308], [0.635, 10.254, 21.851], [9.477, 4.374, 17.352], [7.682, 10.127, 19.712], [1.437, 4.942, 14.621], [3.898, 6.188, 17.916], [5.146, 4.552, 17.471], [7.636, 5.006, 21.841], [0.634, 6.44, 23.368], [1.006, 2.167, 15.653], [4.135, 1.197, 23.368], [5.881, 3.596, 21.353], [5.882, 8.843, 21.368], [0.421, 2.234, 18.838], [7.575, 4.736, 19.699], [0.635, 1.196, 23.369], [0.637, 3.634, 23.308], [8.27, 9.292, 15.51], [2.384, 7.587, 22.947], [5.988, 2.167, 17.639], [7.64, 6.44, 23.371], [9.384, 0.863, 21.56], [5.886, 0.868, 21.557], [0.638, 4.74, 19.709], [9.093, 5.06, 12.194], [3.727, 3.621, 15.086], [0.658, 9.6, 19.747], [9.385, 6.118, 21.553], [9.382, 8.839, 21.366], [4.134, 6.441, 23.367], [5.894, 3.629, 19.187], [7.633, 10.253, 21.853], [5.884, 2.344, 22.938], [0.724, 9.767, 15.876], [2.323, 3.464, 19.212], [5.52, 7.484, 17.07], [4.315, 7.541, 19.364], [2.385, 2.344, 22.937], [4.188, 10.06, 19.699], [2.383, 6.12, 21.552], [8.745, 1.986, 16.619], [4.338, 1.179, 15.986], [7.671, 0.856, 17.977], [7.634, 1.195, 23.373], [9.386, 7.586, 22.947], [0.634, 8.881, 23.323], [5.886, 7.589, 22.948], [3.972, 4.874, 19.647], [7.63, 8.88, 23.324], [2.608, 2.282, 17.52], [0.683, 6.022, 18.071], [9.928, 7.105, 15.031], [9.421, 10.169, 17.73], [6.431, 9.898, 13.9], [2.088, 3.691, 15.871], [8.582, 0.574, 9.276], [3.704, 9.063, 11.77], [2.165, 7.262, 18.123], [2.542, 6.436, 13.77], [9.909, 8.562, 16.209], [4.176, 2.338, 19.479], [4.22, 9.245, 15.134], [4.915, 0.449, 14.345], [5.934, 1.989, 14.24], [4.975, 7.573, 15.279], [2.227, 4.738, 17.506], [7.897, 2.486, 11.991], [10.024, 7.613, 17.824], [9.488, 3.915, 14.749], [0.963, 6.764, 12.662]]}, "run_times": ["melt and quench of 2 cells with the learned potential PET-MAD, 64 runs (164 atoms): 1,994 to 6,087 s each on 4 vCPUs (AMD EPYC, Intel Xeon).", "r²SCAN relaxation, 128 runs (164 atoms): 133 to 857 s each on 16 vCPUs (AMD EPYC, Intel Xeon).", "HSE06 single point, 4 runs (164 atoms): 592 to 781 s each on 16 vCPUs (AMD EPYC, Intel Xeon)."]}